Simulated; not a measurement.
{"formula": "Rb2ThI2Cl4", "space_group": "I4/mmm", "property": "refractive index and optical absorption", "method": {"name": "r²SCAN+rVV10 by independent particles, moved to HSE06's gap, without excitons, local fields, phonons or spin–orbit coupling", "program": "dft", "known_error": "In our tests on 54 crystals with direct gaps over 1.2 eV, it missed the refractive index measured below the gap by 3% on average, while Abbe numbers were about a quarter too high, and absorption near the edge was often only half the measured."}, "notes": ["If p, d or f levels of I form a band edge, spin–orbit coupling mixes them, which can brighten a weak or forbidden transition, though not one that parity forbids.", "The onsets rest on HSE06's gap, which is too narrow in such halides, and leave out excitons, which lower a real edge and so take back part of that error. In our tests on five, that gap lay from 1.5 eV under the measured edge of absorption to 0.3 above it.", "The remaining notes are on the crystal's structure and ground state.", "The gap of a halide in r²SCAN+rVV10 is typically 25 to 35% too narrow, by our tests.", "With spin–orbit coupling a gap in r²SCAN+rVV10 is usually too narrow, so it needn't be nearer the real one than the gap without."], "caution": "Some of these results are doubtful; see the notes after them.", "structure": {"cell": {"a": 7.61, "c": 11.482}, "sites": [["Rb", "4d", 0, 0.5, 0.25], ["Th", "2a", 0, 0, 0], ["I", "4e", 0, 0, 0.2691], ["Cl", "8h", 0.2469, 0.2469, 0]], "relaxed_in": "r²SCAN+rVV10", "starting_structure": "a calculated one from the Alexandria database"}, "values": {"refractive_index_at_long_wavelengths": 1.79, "electronic_permittivity": 3.2, "refractive_index_at_589_nm": 1.83, "refractive_index_at_589_nm_by_polarisation": {"across c": 1.8, "along c": 1.87}, "birefringence_at_long_wavelengths": 0.057, "birefringence_at_589_nm": 0.069, "abbe_number": 29, "onset_of_direct_absorption_at_1_per_μm_eV": 5.25, "onset_above_band_gap_eV": 0.21, "onset_of_direct_absorption_at_10_per_μm_eV": 5.34, "direct_absorption_at_589_nm_per_μm": 0, "efficiency_of_an_ideal_solar_cell_0.5_μm_thick_by_direct_absorption_percent": 0.0}, "ground_state": {"method": "r²SCAN+rVV10", "program": "dft", "energy_above_hull_meV_per_atom": 60, "magnetic_order": "none"}, "notes_on_the_results": {"notes": ["Every transition is moved up by 0.70 eV, which makes the least direct gap 5.04 eV, as in HSE06. That is also its band gap.", "The transition across r²SCAN+rVV10's least direct gap, at Γ, is weak: its Kane energy 2|p|²/m is 0.08 eV, as a mean over polarisations (0.12 across c and 0.00 along c). That is summed over the 2 transitions within about 0.03 eV of the lowest. The first transition at that point whose mean Kane energy is 1 eV or more lies 0.26 eV higher.", "Up to 12 eV, the mean ε₂, smoothed by 0.1 eV, has 5 peaks, of which the lowest in energy and the most prominent are 3.8 at 5.7 eV, 5.2 at 7.8 eV, 3.6 at 9.5 eV and 3.0 at 11.2 eV.", "Spin–orbit coupling, which is left out, narrows the least direct gap by 0.31 eV, and may move the onsets by as much."]}, "run_times": {"this_property": ["HSE06 single point with band energies (9 atoms, 16 k-points, bands at 2 k-points): 11 s on 16 vCPUs (Intel Xeon).", "r²SCAN+rVV10 single point with independent-particle optics (9 atoms, 75 k-points, 115 bands, k·p interpolation between the k-points): 83 s on 4 vCPUs (Intel Xeon).", "r²SCAN+rVV10 single point with independent-particle optics (9 atoms, 75 k-points, 1 k-point for the optics, 39 empty bands): 46 s on 4 vCPUs (Intel Xeon).", "Together these used 12 vCPU-minutes."]}}